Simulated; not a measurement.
{"series": "A molecule breaks one of a surface atom's bonds (the etchant: HF; the proton's relay: NH₃; the surface: β-Si₃N₄(0001) with 6.0 NH₂ and 6.0 NH per nm²; the site: 1; the atom's end groups: F; the atom's bonds to the solid: 3; the kind of bond: one to the solid)", "what_changes": "the bond", "about": "These values are gathered from the members' own records, and the series may have further members that aren't given here. A pair of members is compared in the methods that have both. The methods disagree on it if two put it in opposite orders, each by more than any stated margin, and it's otherwise too close to tell if one is within that margin. Signs are counted likewise. A percentage is null where the mean size is within the margin. Agreement between methods doesn't show that they're right.", "quantities": [{"quantity": "the barrier from the lowest earlier minimum on the surface to the saddle, in eV"}, {"quantity": "the largest rise on the whole way from the reactants to the products, any desorption included, in eV"}, {"quantity": "the saddle's energy from the gas, in eV"}, {"quantity": "the adsorption energy, in eV", "methods_and_checks": ["Plane-wave PAW DFT on slabs in the DFT code, with no zero-point terms. A learned potential proposed the structures, r²SCAN+rVV10 converged them, and any other method is a single point on those. Where 17 saddles from the same search were set against experiments, mostly for small molecules on silicon and metals, r²SCAN+rVV10's energy from the gas was off by 0.38 eV on average (70% of their mean size), and too low in 16. Against seven measured activation energies of eliminations from silanes, halodisilanes and germanes in the gas, r²SCAN+rVV10 with zero-point terms was off by 0.18 eV on average (8%), and missed our mark on the changes between like reactions (0.28 eV off, or about 100% of their mean size). On those molecules ωB97M-V (7%) and CCSD(T) (5%) met our marks. The highest step of one atom's removal didn't predict the measured activation energies of eight whole etches of Si and SiO₂, and missed our mark. Three of those, all by halogens or their atoms, had a stage for which no path to a stable product was found, and the other five were off by 0.8 eV on average (about 80%). RPBE has no dispersion term, so can put a state that dispersion binds, as it does a large adsorbed molecule, far too high. The methods' agreement is therefore also counted without it. A value “on a cluster” is a hybrid's on the slab, corrected to the named method on a cluster that is cut from it, and so isn't independent of that hybrid's."]}, {"quantity": "the reaction energy, in eV", "methods_and_checks": ["Plane-wave PAW DFT on slabs in the DFT code, with no zero-point terms. A learned potential proposed the structures, r²SCAN+rVV10 converged them, and any other method is a single point on those. Where 17 saddles from the same search were set against experiments, mostly for small molecules on silicon and metals, r²SCAN+rVV10's energy from the gas was off by 0.38 eV on average (70% of their mean size), and too low in 16. Against seven measured activation energies of eliminations from silanes, halodisilanes and germanes in the gas, r²SCAN+rVV10 with zero-point terms was off by 0.18 eV on average (8%), and missed our mark on the changes between like reactions (0.28 eV off, or about 100% of their mean size). On those molecules ωB97M-V (7%) and CCSD(T) (5%) met our marks. The highest step of one atom's removal didn't predict the measured activation energies of eight whole etches of Si and SiO₂, and missed our mark. Three of those, all by halogens or their atoms, had a stage for which no path to a stable product was found, and the other five were off by 0.8 eV on average (about 80%). RPBE has no dispersion term, so can put a state that dispersion binds, as it does a large adsorbed molecule, far too high. The methods' agreement is therefore also counted without it. A value “on a cluster” is a hybrid's on the slab, corrected to the named method on a cluster that is cut from it, and so isn't independent of that hybrid's."], "agreement": {"margin": 0.03, "all methods but CCSD(T) on a cluster and RPBE": {"on_each_pair's_order": {"agree": 1, "disagree": 0}}, "all methods": {"on_each_pair's_order": {"agree": 1, "disagree": 0}}, "HSE06-D3(BJ) against r²SCAN+rVV10": {"on_each_pair's_order": {"agree": 1, "disagree": 0}, "mean_difference": 0.18, "mean_absolute_difference_as_percent_of_the_mean_size": 87.8}, "rev-vdW-DF2 against r²SCAN+rVV10": {"on_each_pair's_order": {"agree": 1, "disagree": 0}, "mean_difference": 0.135, "mean_absolute_difference_as_percent_of_the_mean_size": 65.9}, "ωB97M-V against r²SCAN+rVV10": {"on_each_pair's_order": {"agree": 1, "disagree": 0}, "mean_difference": 0.125, "mean_absolute_difference_as_percent_of_the_mean_size": 61.0}, "CCSD(T) on a cluster against r²SCAN+rVV10": {"on_each_pair's_order": {"agree": 1, "disagree": 0}, "mean_difference": 0.175, "mean_absolute_difference_as_percent_of_the_mean_size": 85.4}, "RPBE against r²SCAN+rVV10": {"on_each_pair's_order": {"agree": 1, "disagree": 0}, "mean_difference": 0.54, "mean_absolute_difference_as_percent_of_the_mean_size": 263.4}}}]}